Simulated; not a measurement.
{"formula": "Ni2Pd3Pt", "space_group": "C2/m", "property": "electric field gradients and quadrupole couplings", "method": {"name": "r²SCAN", "program": "our DFT code", "known_error": "These runs use our DFT code's usual PAW data, as the ground state did."}, "notes": ["The gradients are for atoms at rest. Vzz is the tensor's principal value of largest size. A coupling is the size of eQVzz/h, for the isotope's tabulated quadrupole moment Q (Stone, IAEA, INDC(NDS)-0833, 2021). A site's number counts its element's sites in the structure's order.", "Spin–orbit coupling is left out, which can move the gradients at and beside Pt. In our tests it moved some heavy elements' by next to nothing, and Bi's in Bi₂Se₃ by over half.", "We haven't compared a gradient at Pt with measurement, so the known error doesn't cover it.", "The gradients are those of the magnetic state, whose order, uneven filling of the orbitals or slight distortion can give a site a gradient or an asymmetry that the structure's symmetry forbids. Where it makes a site's atoms differ, the largest is given. An NQR line leaves out the hyperfine field of that order, which would split it.", "The remaining notes are on the crystal's structure and ground state.", "r²SCAN can give a metal moments that are too large, or that the real one lacks, and can choose the wrong order."], "caution": "Some of these results are doubtful; see the notes after them.", "values": {"sites": {"Ni1": {"Vzz_1e21_V_per_m2": 2.75, "asymmetry": 0.94, "isotope": "61Ni", "quadrupole_coupling_size_MHz": 10.8, "highest_NQR_line_MHz": 6.12}, "Ni2": {"Vzz_1e21_V_per_m2": -3.49, "asymmetry": 0.83, "isotope": "61Ni", "quadrupole_coupling_size_MHz": 13.7, "highest_NQR_line_MHz": 7.59}, "Pd1": {"Vzz_1e21_V_per_m2": 0.23, "asymmetry": 0.4, "isotope": "105Pd", "quadrupole_coupling_size_MHz": 3.63, "highest_NQR_line_MHz": 1.06}, "Pd2": {"Vzz_1e21_V_per_m2": 1.33, "asymmetry": 0.32, "isotope": "105Pd", "quadrupole_coupling_size_MHz": 21.2, "highest_NQR_line_MHz": 6.24}, "Pd3": {"Vzz_1e21_V_per_m2": 0.85, "asymmetry": 0.88, "isotope": "105Pd", "quadrupole_coupling_size_MHz": 13.6, "highest_NQR_line_MHz": 3.68}, "Pt": {"Vzz_1e21_V_per_m2": 4.44, "asymmetry": 0.9, "Vzz_axis": "along b"}}}, "structure": {"cell": {"a": 11.472, "b": 3.824, "c": 8.417, "beta": 116.41}, "sites": [["Ni", "4i", 0.0417, 0, 0.3831], ["Ni", "4i", 0.2854, 0, 0.6208], ["Pd", "4i", 0.126, 0, 0.138], ["Pd", "4i", 0.2069, 0, 0.8678], ["Pd", "4i", 0.4639, 0, 0.1391], ["Pt", "4i", 0.3735, 0, 0.3928]], "relaxed_in": "r²SCAN", "starting_structure": "a calculated one from the Alexandria database"}, "ground_state": {"method": "r²SCAN", "program": "our DFT code", "energy_above_hull_meV_per_atom": 19, "magnetic_order": "ferromagnetic"}, "notes_on_the_results": {"notes": ["By Löwdin's projections in our DFT code, Pt's d orbitals hold 9.04 electrons, and dxy + dx²−y² − (dxz + dyz)/2 − dz² is −0.02, with z along the axis of Vzz. These counts move charge from anions to cations, so they compare only between sites with like neighbours, and to about 0.03 electron. A positive imbalance makes Vzz more positive, but uneven p orbitals, which aren't counted, often outweigh it.", "The gradient at Pd1, Pd2, Pd3 and Pt is what is left of large parts that cancel. In our repeats of gradients over 0.3 × 10²¹ V/m² that passed our other checks, our DFT code's and VASP's sizes differed by over a quarter at 3 of 36 sites of Pd.", "The gradient at Ni1 and Ni2 is less sure than the known error says. In our repeats of gradients over 0.3 × 10²¹ V/m² that passed our other checks, our DFT code's and VASP's sizes differed by over a quarter at 17 of 48 sites of Ni, against 4% of the sites of most other elements.", "At Ni1, Ni2, Pd1, Pd2 and Pd3, a coarser mesh of k-points may change the gradient by up to a quarter, or by 0.04 × 10²¹ V/m² where it is small.", "Where the asymmetry is near 1, Vzz's sign and axis say little."]}, "run_times": {"this_property": ["Our DFT code, r²SCAN single point with electric field gradients (12 atoms, 1,152 k-points, spin-polarised): 6.3 min on 16 vCPUs (Intel Xeon).", "Our DFT code, r²SCAN single point with electric field gradients on a coarser k-mesh as a check (12 atoms, 525 k-points, spin-polarised): 51 s on 16 vCPUs (Intel Xeon).", "Our DFT code, r²SCAN single point (12 atoms, 648 k-points, spin-polarised): 96 s on 16 vCPUs (AMD EPYC).", "Together these used 2.3 vCPU-hours."]}}